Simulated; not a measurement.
{"material": "amorphous SiO₂/largely crystalline HfO₂ with an oxide layer of Sm, at 3.6×10¹⁴ cations/cm²", "family": "thinner and thicker dipole layers between amorphous silica and largely crystalline hafnia", "design": {"dopant": "Sm", "codopant": null, "share": 50, "cations": 4}, "added_cations_1e14_per_cm2": {"Sm": 3.63}, "method": "Learned potentials made this structure. NEP89 quenched the two films, and PET-MAD relaxed them, and then, with every mass set to 25 u, melted the middle of the stack at 5000 K, held it at 3200 K for 4.5 ps, cooled it to 1400 K in 9 ps and then to 100 K, and relaxed it. r²SCAN in our DFT code at 500 eV (PAW, Γ point, dipole correction) then relaxed it for up to 12 steps, towards 0.12 eV/Å. Atoms tagged 0 stayed where the potentials put them, and those tagged 2 moved as one body. The undoped stacks' and crystalline oxides' values were calculated beforehand in our DFT code, with the same PAW files. A threshold shift is the vacuum step of a blank, which is the same stack with a layer of HfO₂, less this stack's. The learned potential is poor for open 4f shells, so it melted Y in place of Sm, and only the DFT relaxation tells the two apart. There Sm is trivalent, with its 4f electrons held in the core, so their levels are left out of the gap. The blank's layer has as many cations as this one. What HSE06 adds to the blank is taken from a blank with eight. No cell was tested for whether bonds still join the silica to the hafnia.", "check_against_measurements": "At this dose the method failed its check. With La, Al and Y, mean shifts from the blank were 0.165 V off, where predicting no shift gives 0.166, though the three came out in the measured order. From the stack with no layer, which wasn't the check's zero, they were 0.05 V off. The measured values were interpolated or scaled from other doses, and the other elements and quantities are unchecked at this one. No measured shift was compared for Sm.", "limits": "There is no silicon channel, gate metal or fixed charge, and the layer was put at the interface by hand. The potentials have no explicit long-range electrostatics. PET-MAD's energies favour large dipoles more than r²SCAN's do, so it probably exaggerates differences between layers. The slab's free faces can set its gap. The melt's height is fixed by an assumed volume for each oxide, which the added thickness mostly repeats.", "note": "This is one small glass. Its step scatters from glass to glass by 0.6 to 1.2 V, depending on the layer, so only the mean of many is a prediction. A state's shares are as our DFT code divides it among the atoms, and another division would give other shares.", "caution": "Some of these results are doubtful; see the notes after them.", "zero_of_the_shifts": "The blank only adds HfO₂ to HfO₂, which should shift nothing, yet its vacuum step lies 0.21 ± 0.05 V from that of the stack with no layer, for an unknown cause. So the zero of these shifts is unsure by about that much, and those from the blank were mostly more negative than the measured ones.", "threshold_shift_of_all_cells_V": {"mean": -0.344, "standard_error": 0.074, "cells": 128, "mean_from_the_stack_with_no_layer": -0.13}, "r2SCAN": {"vacuum_step_hafnia_less_silica_eV": -1.955, "slab_gap_eV": 4.204, "highest_filled_state_shares": {"O": 0.95, "Si": 0.03, "Hf": 0.0, "Sm": 0.02}, "lowest_empty_state_shares": {"O": 0.5, "Si": 0.01, "Hf": 0.49, "Sm": 0.01}, "threshold_shift_V": 0.284, "largest_force_left_eV_per_angstrom": 0.291, "dopants": {"Sm": {"effective_coordination_number": 5.48, "oxygen_bond_angstrom": 2.348, "share_of_its_oxygens_on_Si": 0.4, "share_of_its_oxygens_on_Hf": 0.7}}, "Si_O_Si_bridges": 42, "oxygens_on_one_Si": 12, "O_O_bonds": 0}, "structure_from_the_learned_potentials": {"cell_angstrom": [10.5, 10.5, 28.0], "elements": "O Si O O O O O O O O O O O Si Si Si O O Si Si O O O O Si Si O Si Si O Si O Si O O O O Si O Si Si O O O Si O O O O O Si O O O O O O O Si O Si O Si O O Si Si Si Si O O O Hf O O Hf Hf O O O O O O O O O O O O Hf O O O Hf O Hf O O O O O O Hf O Hf O O Hf Hf Hf O O Hf O O O Hf Hf O O O O Hf O Hf Hf O Hf O Hf O Hf O O Hf Hf O O O Hf O O O Hf O O Sm Sm O Sm O Sm O O", "tags": "0110011100010000110011011111000110010011100000101001011000011110001100111112112222211121222111121121222111221121222211221121212211222112221112121111111111", "positions_angstrom": [[9.02, 7.674, 6.194], [5.587, 7.373, 13.93], [3.0, 6.426, 10.89], [6.569, 7.898, 8.804], [5.704, 0.952, 7.846], [10.393, 2.114, 13.755], [5.408, 10.47, 17.206], [2.605, 1.897, 9.578], [7.184, 9.766, 6.256], [5.627, 4.313, 5.628], [6.888, 3.154, 7.513], [1.139, 2.755, 11.508], [9.786, 10.264, 6.154], [10.114, 6.482, 6.532], [3.222, 9.884, 6.474], [6.782, 3.162, 5.885], [8.194, 8.455, 10.786], [9.407, 8.612, 13.081], [4.653, 4.762, 6.894], [9.652, 3.538, 6.169], [5.621, 6.156, 10.493], [0.528, 6.474, 10.68], [3.261, 10.345, 8.026], [5.838, 2.415, 9.901], [4.442, 7.008, 11.179], [1.865, 6.098, 9.799], [2.253, 9.944, 10.379], [8.266, 7.86, 12.27], [9.175, 4.836, 8.791], [6.327, 1.685, 5.394], [5.993, 0.391, 6.322], [3.268, 0.644, 15.247], [0.732, 3.233, 12.977], [0.166, 2.249, 6.027], [3.303, 5.57, 6.469], [8.68, 6.294, 12.044], [5.41, 5.811, 7.86], [2.508, 6.942, 6.886], [2.98, 9.55, 12.803], [6.095, 1.039, 10.785], [7.564, 9.041, 9.431], [2.224, 7.022, 8.479], [3.272, 8.268, 6.394], [9.987, 6.098, 8.124], [8.67, 9.215, 6.685], [1.891, 0.118, 5.853], [6.797, 10.38, 9.87], [4.352, 3.371, 7.73], [4.599, 0.559, 11.258], [10.084, 5.055, 5.722], [0.534, 0.724, 6.556], [9.603, 4.415, 10.304], [1.067, 7.062, 6.175], [0.06, 4.763, 12.799], [7.04, 1.394, 11.999], [8.748, 9.251, 8.306], [8.274, 3.358, 5.313], [9.363, 3.619, 7.752], [5.638, 2.512, 8.319], [3.52, 3.69, 11.559], [3.576, 9.818, 11.345], [4.672, 8.365, 14.798], [9.954, 5.518, 11.446], [4.597, 10.316, 5.754], [0.81, 0.624, 8.186], [6.348, 6.304, 9.06], [2.396, 3.2, 10.523], [3.262, 6.57, 16.778], [2.168, 0.381, 9.076], [7.698, 5.417, 9.055], [6.847, 7.959, 13.093], [1.934, 4.484, 9.558], [10.018, 8.806, 14.932], [5.933, 5.969, 14.647], [5.692, 3.323, 17.084], [2.244, 0.61, 22.254], [5.478, 8.507, 17.744], [0.534, 8.641, 19.047], [3.993, 7.008, 22.686], [3.992, 9.816, 22.627], [7.491, 9.817, 22.634], [7.494, 1.759, 22.685], [3.993, 4.566, 22.632], [8.404, 1.027, 17.851], [7.147, 8.156, 18.821], [3.975, 8.727, 19.089], [9.233, 4.613, 20.678], [1.85, 3.644, 14.116], [9.242, 7.334, 20.871], [9.242, 0.612, 22.257], [5.742, 9.861, 20.673], [0.096, 3.934, 16.665], [3.044, 5.874, 15.338], [5.837, 4.604, 18.553], [0.988, 10.117, 15.355], [2.243, 5.86, 22.259], [8.104, 3.724, 14.533], [9.29, 9.15, 17.137], [9.232, 9.861, 20.673], [8.756, 10.485, 14.926], [7.491, 4.568, 22.64], [5.742, 4.612, 20.678], [5.744, 0.611, 22.258], [4.962, 3.28, 14.647], [6.594, 4.317, 15.463], [4.755, 6.437, 17.51], [3.993, 1.756, 22.684], [0.494, 3.197, 21.159], [7.46, 10.465, 16.43], [2.194, 9.419, 18.496], [2.241, 4.608, 20.676], [9.438, 6.932, 15.612], [3.995, 8.446, 21.156], [2.244, 2.082, 20.867], [5.743, 7.333, 20.873], [2.24, 9.857, 20.672], [2.74, 9.165, 14.692], [8.388, 7.233, 17.319], [0.491, 9.816, 22.624], [0.494, 7.008, 22.684], [6.568, 1.368, 15.32], [7.518, 3.603, 19.062], [0.494, 8.445, 21.155], [2.857, 2.708, 16.9], [7.493, 3.202, 21.162], [9.342, 4.262, 18.341], [7.494, 7.01, 22.687], [3.994, 3.197, 21.158], [1.062, 0.54, 18.029], [4.691, 1.762, 16.061], [0.495, 1.757, 22.684], [9.242, 5.863, 22.262], [5.745, 2.084, 20.873], [7.353, 5.386, 17.169], [9.762, 10.385, 18.64], [5.744, 5.862, 22.263], [9.243, 2.085, 20.871], [0.492, 4.567, 22.63], [2.908, 8.229, 16.826], [2.202, 3.937, 18.33], [0.457, 3.277, 19.092], [2.243, 7.331, 20.869], [4.046, 3.723, 19.067], [7.493, 8.451, 21.159], [2.14, 5.805, 17.68], [4.507, 8.566, 10.852], [0.681, 5.571, 15.198], [3.799, 4.604, 13.48], [6.929, 8.43, 16.275], [8.16, 1.73, 13.715], [9.65, 6.137, 18.37], [1.234, 1.769, 15.702], [1.254, 7.724, 14.55], [4.554, 6.726, 12.78]]}, "structure_after_r2SCAN": {"cell_angstrom": [10.5, 10.5, 28.0], "elements": "O Si O O O O O O O O O O O Si Si Si O O Si Si O O O O Si Si O Si Si O Si O Si O O O O Si O Si Si O O O Si O O O O O Si O O O O O O O Si O Si O Si O O Si Si Si Si O O O Hf O O Hf Hf O O O O O O O O O O O O Hf O O O Hf O Hf O O O O O O Hf O Hf O O Hf Hf Hf O O Hf O O O Hf Hf O O O O Hf O Hf Hf O Hf O Hf O Hf O O Hf Hf O O O Hf O O O Hf O O Sm Sm O Sm O Sm O O", "tags": "0110011100010000110011011111000110010011100000101001011000011110001100111112112222211121222111121121222111221121222211221121212211222112221112121111111111", "positions_angstrom": [[9.02, 7.674, 6.194], [5.895, 7.325, 13.861], [3.038, 6.465, 10.944], [6.569, 7.898, 8.804], [5.704, 0.952, 7.846], [10.72, 2.055, 13.845], [6.05, 10.389, 17.634], [2.643, 1.895, 9.54], [7.184, 9.766, 6.256], [5.627, 4.313, 5.628], [6.888, 3.154, 7.513], [1.375, 2.74, 11.592], [9.786, 10.264, 6.154], [10.114, 6.482, 6.532], [3.222, 9.884, 6.474], [6.782, 3.162, 5.885], [8.308, 8.451, 10.746], [9.775, 8.386, 12.922], [4.653, 4.762, 6.894], [9.652, 3.538, 6.169], [5.631, 6.15, 10.49], [0.579, 6.399, 10.68], [3.261, 10.345, 8.026], [5.895, 2.416, 9.89], [4.494, 7.045, 11.186], [1.937, 6.091, 9.82], [2.276, 9.973, 10.416], [8.501, 7.778, 12.181], [9.175, 4.836, 8.791], [6.327, 1.685, 5.394], [5.993, 0.391, 6.322], [3.692, 0.341, 15.656], [0.932, 3.253, 13.048], [0.166, 2.249, 6.027], [3.303, 5.57, 6.469], [8.726, 6.192, 11.936], [5.41, 5.811, 7.86], [2.508, 6.942, 6.886], [3.196, 9.54, 12.867], [6.127, 1.041, 10.774], [7.584, 9.026, 9.432], [2.224, 7.022, 8.479], [3.272, 8.268, 6.394], [9.987, 6.098, 8.124], [8.67, 9.215, 6.685], [1.891, 0.118, 5.853], [6.828, 10.365, 9.884], [4.352, 3.371, 7.73], [4.62, 0.592, 11.226], [10.084, 5.055, 5.722], [0.534, 0.724, 6.556], [9.655, 4.337, 10.254], [1.067, 7.062, 6.175], [0.091, 4.635, 12.75], [7.052, 1.391, 12.008], [8.748, 9.251, 8.306], [8.274, 3.358, 5.313], [9.363, 3.619, 7.752], [5.638, 2.512, 8.319], [3.747, 3.652, 11.473], [3.626, 9.834, 11.35], [5.106, 8.352, 14.784], [10.03, 5.398, 11.424], [4.597, 10.316, 5.754], [0.81, 0.624, 8.186], [6.348, 6.304, 9.06], [2.544, 3.185, 10.518], [3.897, 6.414, 16.988], [2.168, 0.381, 9.076], [7.698, 5.417, 9.055], [7.14, 7.986, 13.069], [2.063, 4.484, 9.583], [10.45, 8.582, 14.761], [6.321, 5.885, 14.471], [6.208, 3.157, 17.108], [2.91, 0.326, 22.336], [6.313, 8.662, 18.444], [1.158, 8.307, 19.121], [4.659, 6.724, 22.767], [4.659, 9.531, 22.708], [8.158, 9.533, 22.716], [8.161, 1.475, 22.766], [4.659, 4.282, 22.713], [8.945, 0.625, 17.804], [8.263, 8.257, 19.063], [4.511, 8.42, 19.201], [9.899, 4.329, 20.76], [2.073, 3.784, 14.134], [9.908, 7.05, 20.952], [9.908, 0.328, 22.338], [6.408, 9.577, 20.754], [0.328, 3.502, 16.69], [3.697, 5.756, 15.53], [6.424, 4.385, 18.618], [1.333, 9.984, 15.118], [2.909, 5.576, 22.34], [8.341, 3.494, 14.629], [9.912, 8.789, 16.939], [9.898, 9.577, 20.754], [9.058, 10.167, 14.823], [8.157, 4.284, 22.721], [6.408, 4.328, 20.759], [6.41, 0.327, 22.34], [5.312, 3.135, 14.727], [6.918, 4.293, 15.486], [5.306, 6.187, 17.828], [4.659, 1.472, 22.766], [1.16, 2.913, 21.24], [7.87, 10.215, 16.386], [2.74, 9.204, 18.545], [2.907, 4.324, 20.758], [9.756, 6.7, 15.447], [4.661, 8.162, 21.237], [2.91, 1.798, 20.948], [6.409, 7.049, 20.954], [2.906, 9.573, 20.753], [3.15, 9.023, 14.754], [8.909, 6.977, 17.194], [1.157, 9.532, 22.706], [1.16, 6.724, 22.766], [6.837, 1.005, 15.31], [8.122, 3.366, 19.114], [1.16, 8.161, 21.236], [3.308, 2.635, 16.957], [8.159, 2.918, 21.243], [9.94, 3.978, 18.405], [8.161, 6.726, 22.768], [4.66, 2.913, 21.24], [1.439, 0.177, 18.053], [5.109, 1.674, 16.124], [1.161, 1.473, 22.765], [9.908, 5.578, 22.343], [6.412, 1.8, 20.954], [7.787, 5.236, 17.218], [10.162, 9.838, 18.621], [6.41, 5.577, 22.344], [9.909, 1.801, 20.952], [1.158, 4.282, 22.711], [3.331, 8.004, 16.962], [2.897, 3.743, 18.531], [1.117, 3.088, 19.159], [2.909, 7.047, 20.95], [4.721, 3.354, 19.181], [8.159, 8.167, 21.24], [2.692, 5.557, 17.784], [4.545, 8.589, 10.812], [1.226, 5.459, 15.678], [4.145, 4.533, 13.442], [7.265, 8.224, 16.687], [8.442, 1.525, 13.631], [10.318, 5.85, 18.077], [1.509, 1.583, 15.842], [1.718, 7.521, 14.647], [4.739, 6.777, 12.778]]}, "notes_on_the_results": {"known_limit": "Where our DFT code holds a lanthanide's 4f shell in the core, it uses pslibrary's PAW files with an added f projector. That projector was set by agreement with VASP, so a repeat in VASP isn't wholly independent. "}, "run_times": ["melt and quench of 2 cells with the learned potential PET-MAD, 64 runs (154 atoms): 2,962 to 6,970 s each on 4 vCPUs (AMD EPYC).", "r²SCAN relaxation in our DFT code, 128 runs (154 atoms): 125 to 928 s each on 16 vCPUs (AMD EPYC, Intel Xeon).", "HSE06 single point in our DFT code, 4 runs (154 atoms): 391 to 704 s each on 16 vCPUs (AMD EPYC, Intel Xeon)."]}